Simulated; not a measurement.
{"formula": "W3Ni3C", "space_group": "Fd-3m", "property": "Bader charges", "method": {"name": "r²SCAN, with Bader's analysis of the density", "program": "our DFT code", "known_error": "In our tests on over 100 crystals, our DFT code's and VASP's mean charges of an element differed by 0.01 e in the median, and by about 0.3 e at most, in perchlorates, where our DFT code's match a calculation with all the electrons."}, "notes": ["Sites are numbered by element in the order of the structure's list, and are given only where an element's atoms differ by 0.05 e or more.", "A Bader charge is not an oxidation state: in a salt it's usually smaller, and in an alloy it also counts how the atoms share the space.", "Our own script averages the atoms' charges, and gives any maximum of the density on a bond between two like atoms of a non-metal or metalloid to those atoms.", "Electrons between the atoms, as in an electride, count as an atom's unless the density has a maximum there.", "The values leave out spin–orbit coupling."], "structure": {"origin_choice": 2, "cell": {"a": 11.009}, "sites": [["W", "48f", 0.4156, 0.125, 0.125], ["Ni", "16c", 0, 0, 0], ["Ni", "32e", 0.2094, 0.2094, 0.2094], ["C", "16d", 0.5, 0.5, 0.5]], "relaxed_in": "r²SCAN", "starting_structure": "a calculated one from the Open Quantum Materials Database"}, "values": {"mean_charges_e": {"W": 0.95, "Ni": -0.37, "C": -1.74}, "charges_of_unlike_sites_e": {"Ni1": -0.3, "Ni2": -0.41}, "mean_basin_volumes_Å3": {"W": 13.5, "Ni": 10.9, "C": 10.0}}, "ground_state": {"method": "r²SCAN", "program": "our DFT code", "energy_above_hull_meV_per_atom": 75, "magnetic_order": "none"}, "run_times": {"this_property": ["Our DFT code, r²SCAN single point with Bader charges (28 atoms, 7×7×7 k-mesh): 27 s on 16 vCPUs (AMD EPYC)."]}}